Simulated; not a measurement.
{"formula": "Rb3Nd2TbS6", "space_group": "C2/m", "property": "effective masses", "method": {"name": "r²SCAN+rVV10 without spin–orbit coupling or phonons, as the bare bands' conductivity masses, averaged over each edge's carriers at 300 K", "program": "Our DFT code and BoltzTraP2 26.3.1", "known_error": "We have no test with 4f electrons in the core, and in our tests against HSE06 with spin–orbit coupling, r²SCAN's mean masses were 8% off for the electrons of 12 semiconductors and 13% off for the holes of nine, which were mostly too light."}, "notes": ["A carrier's mass is the harmonic mean over directions.", "The distance to the next band is the least at one k-point, among the states within 0.1 eV of the edge.", "Real 4f levels, which are left out, can lie within the gap, and then take the place of a band edge.", "Coordinates of k are in the reciprocal axes of the conventional cell.", "The remaining notes are on the crystal's structure and ground state.", "Nd and Tb are calculated as trivalent, with their 4f electrons held in the core, so those moments and levels are left out. Their PAW files are pslibrary's, regenerated with an added f projector that was set by agreement with VASP.", "The gap in r²SCAN+rVV10 is usually too narrow, but the 4f levels that are left out, above all Pr's and Tb's, can really lie inside a wide gap, and make the real one narrower still."], "values": {"electron_mass_mₑ": 0.56, "electron_masses_by_direction_mₑ": {"along b": 0.5, "along a": 0.51, "normal to the ab plane": 0.7}, "electron_density_of_states_mass_mₑ": 1.3, "effective_density_of_conduction_states_at_300_K_per_cm3": 3.9e+19, "conduction_bottom_at": "zone-boundary point k = (0, 1, 0)", "distance_to_the_next_conduction_band_eV": 0.37, "hole_mass_mₑ": 0.92, "hole_masses_by_direction_mₑ": {"along b": 0.66, "along a": 0.66, "normal to the ab plane": 3.9}, "hole_density_of_states_mass_mₑ": 1.8, "effective_density_of_valence_states_at_300_K_per_cm3": 6e+19, "valence_top_at": "Γ", "distance_to_the_next_valence_band_eV": 0.0}, "structure": {"cell": {"a": 7.186, "b": 12.446, "c": 7.992, "beta": 107.45}, "sites": [["Rb", "2a", 0, 0, 0], ["Rb", "4g", 0, 0.3321, 0], ["Nd", "4h", 0, 0.1666, 0.5], ["Tb", "2d", 0, 0.5, 0.5], ["S", "4i", 0.2405, 0, 0.6983], ["S", "8j", 0.229, 0.3371, 0.6982]], "relaxed_in": "r²SCAN+rVV10", "starting_structure": "a calculated one from the Alexandria database"}, "ground_state": {"method": "r²SCAN+rVV10", "program": "our DFT code", "energy_above_hull_meV_per_atom": 3, "magnetic_order_without_4f_moments": "none"}, "notes_on_the_results": {"notes": ["Two bands meet at the valence top, to within 5 meV."]}, "run_times": {"this_property": ["Our DFT code, r²SCAN+rVV10 single point with band energies, 6 runs (12 atoms, 30 k-points): from 8 s (bands at 53 k-points) to 30 s (bands at 320 k-points) on 16 vCPUs (Intel Xeon), summing to 2.0 min.", "BoltzTraP2, band interpolation and Boltzmann transport (12 atoms, 7 bands, 781 irreducible k-points): 24 s on 4 vCPUs (AMD EPYC).", "Together these used 34 vCPU-minutes."]}}